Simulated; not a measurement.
{"formula": "Ba2As6O11", "space_group": "P1", "property": "phonon spectrum", "method": {"name": "harmonic phonons by finite displacements in r²SCAN", "program": "The DFT code for the forces and phonopy 4.13 for the dynamical matrices, with our own scripts for the force constants, their interpolation and the sums", "known_error": "In our tests of r²SCAN on insulators without moments, the highest optical frequency at Γ, without any longitudinal shift, was typically 1.3% from the measured one (91 crystals) and the entropy at 298 K 1.2% (62), with nine in ten within about 6 and 4%, but one soft polar mode was 30% too low. Those tests had phonopy's usual interpolation, and not this one, which hasn't been tested against measurement. It's least sure for the softest sound waves, which it can make too stiff or too soft, and so for the displacements, above all in layers, chains or molecules."}, "notes": ["The force constants are from frozen waves at 8 distinct wavevectors, on a superlattice that is at least 10 Å across. One further wave was calculated apart, and the interpolation doesn't use it.", "The LO–TO splitting is from Born charges and ε∞ found by perturbation theory with r²SCAN.", "The optical frequencies at Γ are without the shift of the longitudinal modes.", "The sums over the modes are given whether or not the crystal survives to each temperature, and leave out anharmonicity and thermal expansion.", "An instability between the calculated wavevectors could be missed, as could a weak one to a uniform strain.", "The Debye temperature is that of a Debye spectrum with the same mean frequency, and can lie far from the usual one, which rests on the sound waves.", "Wavevectors q are in the reciprocal axes of the conventional cell.", "The remaining notes are on the crystal's structure and ground state.", "The gap in r²SCAN is typically 20 to 30% too narrow, by our tests."], "structure": {"cell": {"a": 5.278, "b": 7.129, "c": 9.105, "alpha": 71.04, "beta": 86.42, "gamma": 82.83}, "sites": [["Ba", "1a", 0, 0, 0], ["Ba", "1a", 0.4692, 0.6168, 0.8624], ["As", "1a", 0.0404, 0.897, 0.5439], ["As", "1a", 0.4887, 0.7026, 0.3467], ["As", "1a", 0.499, 0.1804, 0.2658], ["As", "1a", 0.507, 0.166, 0.7059], ["As", "1a", 0.969, 0.4379, 0.1805], ["As", "1a", 0.9818, 0.4286, 0.6164], ["O", "1a", 0.1142, 0.9579, 0.7], ["O", "1a", 0.2365, 0.71, 0.2395], ["O", "1a", 0.2379, 0.2655, 0.1332], ["O", "1a", 0.2361, 0.3325, 0.7545], ["O", "1a", 0.3532, 0.7672, 0.5164], ["O", "1a", 0.5249, 0.9853, 0.881], ["O", "1a", 0.597, 0.9484, 0.2354], ["O", "1a", 0.7231, 0.3052, 0.1222], ["O", "1a", 0.7378, 0.3207, 0.753], ["O", "1a", 0.9052, 0.6612, 0.6535], ["O", "1a", 0.964, 0.62, 0.0066]], "relaxed_in": "r²SCAN", "starting_structure": "a calculated one from the Alexandria database"}, "values": {"has_imaginary_modes": false, "highest_frequency_cm-1": 852, "optical_frequencies_at_gamma_cm-1": [40, 58, 64, 69, 75, 81, 85, 93, 97, 104, 107, 107, 115, 121, 129, 139, 144, 158, 163, 170, 174, 190, 198, 209, 228, 241, 266, 284, 293, 302, 304, 316, 340, 347, 352, 363, 430, 435, 480, 488, 507, 555, 564, 569, 576, 603, 635, 652, 745, 751, 815, 823, 831, 833], "highest_longitudinal_frequency_at_gamma_cm-1": 852, "frequencies_at_zone_boundary_cm-1": {"q = (0, 0, 1/2)": [23, 29, 36, 46, 50, 64, 68, 73, 82, 86, 88, 94, 97, 106, 111, 118, 122, 131, 144, 158, 160, 164, 168, 177, 186, 200, 209, 232, 241, 266, 286, 294, 301, 307, 317, 340, 345, 356, 366, 431, 435, 479, 490, 507, 555, 568, 574, 579, 629, 640, 650, 750, 764, 822, 829, 833, 840], "q = (0, 1/2, 0)": [26, 36, 49, 55, 60, 65, 67, 76, 80, 82, 87, 91, 101, 106, 115, 123, 127, 130, 136, 143, 153, 158, 171, 184, 185, 200, 210, 229, 240, 268, 286, 291, 304, 319, 332, 335, 348, 359, 370, 435, 438, 480, 489, 505, 556, 568, 573, 580, 615, 668, 681, 754, 763, 821, 825, 834, 836], "q = (1/2, 1/2, 1/2)": [26, 49, 56, 62, 70, 71, 76, 81, 84, 88, 91, 98, 106, 111, 118, 122, 123, 135, 143, 158, 162, 169, 171, 189, 198, 206, 221, 236, 243, 252, 267, 284, 295, 319, 324, 331, 348, 354, 359, 454, 462, 480, 518, 539, 545, 550, 575, 602, 643, 645, 652, 743, 755, 811, 819, 831, 846], "q = (1/2, 0, 0)": [28, 53, 58, 65, 68, 72, 74, 80, 82, 85, 91, 102, 106, 111, 115, 122, 123, 132, 141, 153, 165, 171, 176, 186, 196, 209, 225, 230, 250, 255, 268, 282, 288, 317, 327, 335, 347, 354, 362, 461, 478, 489, 510, 528, 546, 553, 574, 601, 646, 656, 660, 730, 744, 810, 818, 828, 850], "q = (0, 1/2, 1/2)": [34, 38, 45, 49, 61, 65, 67, 72, 83, 84, 90, 92, 98, 110, 116, 124, 127, 128, 136, 144, 151, 158, 171, 179, 191, 201, 207, 229, 240, 268, 285, 293, 308, 317, 331, 339, 345, 354, 365, 434, 440, 479, 488, 506, 555, 571, 577, 592, 594, 651, 709, 743, 768, 816, 825, 833, 837], "q = (1/2, 0, 1/2)": [35, 51, 54, 62, 65, 72, 73, 78, 84, 92, 96, 99, 107, 110, 113, 117, 123, 136, 143, 151, 164, 171, 176, 186, 196, 209, 226, 230, 250, 255, 267, 282, 290, 317, 323, 336, 348, 356, 362, 460, 477, 490, 508, 525, 546, 553, 577, 602, 644, 658, 659, 730, 743, 810, 818, 828, 850], "q = (1/2, 1/2, 0)": [37, 50, 59, 60, 68, 73, 78, 79, 83, 89, 91, 95, 105, 112, 115, 122, 128, 135, 143, 158, 160, 166, 169, 192, 194, 207, 222, 237, 246, 254, 264, 283, 295, 317, 324, 332, 351, 352, 360, 452, 463, 482, 516, 532, 546, 554, 578, 607, 639, 646, 648, 744, 754, 812, 823, 828, 846]}, "dispersion_cm-1": {"(ζ, 0, 0)": {"ζ = 0": [0, 0, 0, 40, 58, 64, 70, 75, 84, 91, 95, 97, 104, 107, 110, 118, 121, 130, 139, 144, 158, 163, 170, 175, 190, 198, 209, 230, 247, 266, 285, 299, 303, 311, 323, 340, 349, 357, 366, 435, 465, 483, 489, 507, 563, 566, 574, 598, 633, 646, 660, 746, 751, 816, 824, 832, 845], "ζ = 1/4*": [27, 37, 47, 56, 61, 67, 75, 81, 86, 91, 95, 98, 108, 112, 117, 119, 125, 133, 138, 146, 153, 161, 172, 183, 192, 199, 219, 230, 246, 267, 278, 289, 296, 313, 325, 337, 348, 356, 362, 451, 472, 486, 496, 516, 556, 566, 576, 601, 628, 651, 664, 739, 748, 812, 822, 829, 848], "ζ = 1/2": [28, 53, 58, 65, 68, 72, 74, 80, 82, 85, 91, 102, 106, 111, 115, 122, 123, 132, 141, 153, 165, 171, 176, 186, 196, 209, 225, 230, 250, 255, 268, 282, 288, 317, 327, 335, 347, 354, 362, 461, 478, 489, 510, 528, 546, 553, 574, 601, 646, 656, 660, 730, 744, 810, 818, 828, 850]}, "(0, ζ, 0)": {"ζ = 0": [0, 0, 0, 41, 58, 64, 69, 76, 81, 87, 94, 99, 104, 107, 109, 115, 124, 130, 141, 144, 158, 163, 170, 174, 191, 199, 209, 231, 241, 267, 285, 293, 302, 314, 338, 340, 347, 362, 368, 433, 435, 482, 492, 509, 556, 566, 570, 576, 621, 637, 723, 747, 751, 823, 825, 832, 838], "ζ = 1/4*": [19, 27, 38, 44, 59, 63, 70, 75, 80, 84, 90, 95, 101, 107, 115, 118, 125, 134, 136, 145, 155, 160, 169, 178, 190, 200, 208, 230, 241, 268, 285, 293, 303, 316, 334, 341, 345, 360, 369, 434, 437, 481, 490, 507, 556, 567, 572, 579, 618, 646, 705, 752, 758, 822, 825, 833, 837], "ζ = 1/2": [26, 36, 49, 55, 60, 65, 67, 76, 80, 82, 87, 91, 101, 106, 115, 123, 127, 130, 136, 143, 153, 158, 171, 184, 185, 200, 210, 229, 240, 268, 286, 291, 304, 319, 332, 335, 348, 359, 370, 435, 438, 480, 489, 505, 556, 568, 573, 580, 615, 668, 681, 754, 763, 821, 825, 834, 836]}, "(0, 0, ζ)": {"ζ = 0": [0, 0, 0, 45, 59, 65, 69, 75, 82, 86, 94, 97, 104, 107, 108, 115, 124, 131, 143, 156, 160, 163, 171, 175, 190, 199, 209, 229, 241, 267, 284, 293, 302, 307, 316, 340, 347, 355, 365, 430, 435, 480, 489, 508, 555, 568, 575, 577, 628, 640, 653, 747, 767, 822, 830, 831, 840], "ζ = 1/4*": [15, 19, 27, 44, 56, 64, 69, 74, 83, 87, 92, 94, 101, 107, 110, 117, 123, 131, 144, 157, 160, 164, 169, 176, 188, 199, 209, 230, 241, 267, 285, 293, 301, 307, 317, 340, 346, 356, 365, 431, 435, 480, 490, 508, 555, 568, 574, 578, 629, 640, 652, 748, 766, 822, 829, 832, 840], "ζ = 1/2": [23, 29, 36, 46, 50, 64, 68, 73, 82, 86, 88, 94, 97, 106, 111, 118, 122, 131, 144, 158, 160, 164, 168, 177, 186, 200, 209, 232, 241, 266, 286, 294, 301, 307, 317, 340, 345, 356, 366, 431, 435, 479, 490, 507, 555, 568, 574, 579, 629, 640, 650, 750, 764, 822, 829, 833, 840]}}, "density_of_states": {"bin_width_cm-1": 50, "percent_of_modes": [5, 16, 14, 10, 6, 6, 8, 4, 2, 5, 3, 6, 4, 2, 2, 1, 7, 0]}, "mean_frequency_cm-1": 319, "mean_frequency_by_element_cm-1": {"Ba": 90, "As": 225, "O": 412}, "debye_temperature_of_the_mean_frequency_K": 612, "widest_gap_cm-1": 60, "branch_groups": [{"branches": 39, "range_cm-1": [0, 370], "kinetic_energy_percent": {"O": 46, "As": 39, "Ba": 15}}, {"branches": 14, "range_cm-1": [430, 770], "kinetic_energy_percent": {"O": 84, "As": 16}}, {"branches": 4, "range_cm-1": [809, 852], "kinetic_energy_percent": {"O": 85, "As": 15}}], "zero_point_energy_meV_per_atom": 59.3, "vibrational_free_energy_meV_per_atom": {"50 K": 59, "100 K": 55, "200 K": 41, "298 K": 18, "600 K": -89, "1000 K": -286}, "vibrational_entropy_J_per_K_mol_atoms": {"50 K": 3.5, "100 K": 9.1, "200 K": 18.6, "298 K": 25.9, "600 K": 41.0, "1000 K": 53.2}, "isochoric_heat_capacity_J_per_K_mol_atoms": {"50 K": 5.7, "100 K": 10.8, "200 K": 16.6, "298 K": 19.7, "600 K": 23.2, "1000 K": 24.3}, "isochoric_specific_heat_at_298_K_J_per_g_K": 0.416, "mean_on_site_force_constant_N_per_m": {"Ba": 80, "As": 389, "O": 214}, "rms_displacement_along_one_axis_at_298_K_Å": {"Ba": 0.114, "As": 0.111, "O": 0.146}, "rms_displacement_along_one_axis_at_0_K_Å": {"Ba": 0.041, "As": 0.043, "O": 0.068}, "rms_displacement_by_axis_at_298_K_Å": {"Ba": {"a": 0.11, "b": 0.101, "c": 0.131}, "As": {"a": 0.104, "b": 0.113, "c": 0.117}, "O": {"a": 0.136, "b": 0.147, "c": 0.158}}}, "ground_state": {"method": "r²SCAN", "program": "dft", "energy_above_hull_meV_per_atom": 0, "magnetic_order": "none"}, "notes_on_the_results": {"notes": ["For the interpolation, each force constant, apart from the dipoles' part, which is summed by Ewald's method, is shared among its pair's periodic images, with weights that fall as the seventh power of their distance, and the shares are then adjusted to meet Born and Huang's conditions of rotational invariance and zero stress. That leaves the modes at the superlattice's own wavevectors as they were calculated.", "Calculated apart, the lowest mode is 22 cm⁻¹ at q = (−1/6, 1/6, 1/6), where the interpolation gives 23.", "The zone's boundary is listed only where a wave doubles the cell. The softest mode there has 46% of its kinetic energy on As, 36% on Ba and 18% on O, and moves the atoms mostly along b.", "The dispersion's lines are in the reciprocal axes of the conventional cell, and run from Γ up to the wave that doubles the primitive cell. A point with * is interpolated, which is least sure for the lowest branches, and can make a real mode imaginary, or an imaginary one real. At ζ = 0 the longitudinal modes have their shift for that direction."]}, "run_times": {"this_property": ["r²SCAN single point, 115 runs (19 atoms, 48 k-points): 19 to 44 s each on 4 vCPUs, summing to 62 min.", "r²SCAN single point, 457 runs: from 10 s (38 atoms, 24 k-points) to 2.0 min (114 atoms, 9 k-points) on 16 vCPUs, summing to 3.7 h.", "r²SCAN DFPT permittivity and Born charges with their ground state (19 atoms, 36 k-points, further k-points of its own for the field's response): 24 s on 16 vCPUs (Intel Xeon).", "phonopy, phonon spectrum and thermal properties from given force constants (19 atoms): 6 s on 4 vCPUs (AMD EPYC).", "phonopy, phonon spectrum and thermal properties from given force constants (19 atoms): 47 s on 1 vCPU (Intel Xeon).", "phonopy, phonon density of states from given force constants (19 atoms): 15 s on 1 vCPU (Intel Xeon).", "phonopy, phonon dispersion from given force constants (19 atoms): 1 s on 1 vCPU (Intel Xeon).", "Together these used 64 vCPU-hours."]}}